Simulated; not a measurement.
{"formula": "Ba8Rh2Ag", "space_group": "C2/m", "property": "orbital make-up of the electronic states", "method": {"name": "r²SCAN, with Löwdin's projections of the states", "program": "our DFT code", "known_error": "In our tests on 61 crystals, our DFT code and VASP agreed within 0.05 eV on a centre and 1 point on a share nine times in ten, but another choice of orbitals often changes a share by 10 to 60% of itself, and typically moves a centre by 0.1 eV, or by 0.3 for an early metal's d and 0.7 for a metal's p."}, "notes": ["Our DFT code projects the states on free atoms' orbitals, made orthogonal by Löwdin's method, and our own script averages over energy, so counts and shares are approximate."], "caution": "Some of these results are doubtful; see the notes after them.", "structure": {"cell": {"a": 17.161, "b": 8.048, "c": 7.614, "beta": 106.78}, "sites": [["Ba", "4i", 0.1791, 0, 0.3926], ["Ba", "4i", 0.4156, 0, 0.7158], ["Ba", "8j", 0.1369, 0.2439, 0.8589], ["Rh", "4i", 0.2694, 0, 0.7929], ["Ag", "2a", 0, 0, 0]], "relaxed_in": "r²SCAN", "starting_structure": "a calculated one from the Alexandria database"}, "values": {"filled_shells": null, "shares_at_the_fermi_level_percent": null}, "ground_state": {"method": "r²SCAN", "program": "our DFT code", "energy_above_hull_meV_per_atom": 94, "magnetic_order": "ferromagnetic", "kind_of_order_is_decided_in_this_method": false}, "notes_on_the_results": {"notes": ["A run for this analysis departs from the ground state's: a moment differs by 0.35 μB. So one of the two isn't converged, or they are in different states. For that reason its figures, which follow, don't count as the crystal's values. Filled states per atom, of the shells that this analysis covers, with their centre, and in brackets their mean energies around the 10% and the 90% mark: Ba 5p, 6.0 electrons at −14.34 eV (−14.64 to −14.02); Rh 4d, 9.0 electrons at −1.90 eV (−2.18 to −1.64); Ag 4d, 9.9 electrons at −4.71 eV (−4.84 to −4.58). Energies are from the Fermi level, and states are counted down to −12 eV, or −17 for Ba 5p. A shell may have gaps between its marks, and a little weight in a distant band can pull either one far out.", "A run for this analysis departs from the ground state's: a moment differs by 0.35 μB. So one of the two isn't converged, or they are in different states. For that reason its figures, which follow, don't count as the crystal's values. States at the Fermi level, per eV and per atom of each element: Ba 5d 0.696, Rh 4d 0.169 and Ag 4d 0.024. So the states there are 73% Ba 5d, 4% Rh 4d and 23% in other orbitals. The d shell of Ba is wide enough to take in part of its neighbours' states, so its share can be too high. All the states, of both spins, per eV and atom: 0.697 at the Fermi level. Below it they average 0.784 over 0.3 eV and 0.615 over 1.5 eV, and above it 0.766 and 1.244. Within 1.5 eV of the Fermi level, and averaged over about 0.1 eV, that density is highest (1.53) at +0.75 eV. It is lowest (0.019) at −1.20 eV.", "The remaining notes are on the crystal's structure and ground state.", "The magnetic order is undecided, since no order with opposed spins was tried. DFT often gives a metal weak moments that the real one lacks, so this one's may not be real."]}, "run_times": {"this_property": ["Our DFT code, r²SCAN single point with density of states, 4 runs (11 atoms, 9×9×9 k-mesh for the density of states, spin-polarised): from 3.3 min (5×5×5 k-mesh) to 6.7 min (8×8×8 k-mesh) on 16 vCPUs, summing to 18 min.", "Of these, the runs added for the analysis of the shells (methods run: r²SCAN) used 1.8 vCPU-hours.", "Of these, the runs added for the analysis of the Fermi level (methods run: r²SCAN) used 3.1 vCPU-hours.", "A calculation may also rest on runs that weren't added for it."]}}